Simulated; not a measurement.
{"reaction": "BF(OH)2 → BF(OH) + OH", "what": "Loss of OH from fluorodihydroxyborane as a radical, in the gas", "ligands": {"OH": "hydroxo"}, "about": "Each species is calculated as one uncharged molecule in vacuum, in its lowest form found, whatever its form in a real solid, liquid or vapour. Molecules are chosen to fill series, and some have never been made.", "series": ["Loss of OH from MF(OH)2 as a radical, in the gas", "Loss of X from BFX2 as a radical, in the gas", "Loss of OH from B(OH)2Z as a radical, in the gas", "Loss of OH from B(OH)ₙF₃₋ₙ as a radical, in the gas"], "method": {"program": "The DFT code, in Gaussian basis sets, with all electrons and scalar relativity (X2C).", "structures": "Shapes, conformers and spins were searched with the learned potential OrbMol-v2. The lowest few of each spin were then relaxed in PBE0-D3(BJ), which also gave the harmonic vibrations. That used x2c-TZVPPall on C and H, and the energies' basis on other atoms.", "energies": "Single points on those structures, each with a search for lower electronic states, in x2c-TZVPPall (quadruple zeta from K on) with added diffuse functions, and with no counterpoise correction. Open shells are unrestricted, and so is a singlet where that lowers it. Each species has the spin that is lowest in ωB97M-V, which is the main method. ωB97M(2) is a double hybrid.", "CCSD(T)": "On restricted Hartree–Fock orbitals, in x2c-TZVPPall, plus MP2's change on going to x2c-QZVPPall with added diffuse functions. Hf to Hg instead have cc-pwCVTZ-PP and cc-pwCVQZ-PP, with core potentials. The valence is correlated, with any shells just under it, and the rest is frozen. It isn't extrapolated to a complete basis.", "thermal_terms": "An ideal gas at 1 bar, of rigid rotors with PBE0-D3(BJ)'s unscaled harmonic vibrations. The entropy of modes under about 100 cm⁻¹ is damped by Grimme's formula. Only one conformer counts, so entropies and free energies of floppy molecules are rough. All the methods share these terms, and the spin–orbit shift.", "charges_and_bond_orders": "Intrinsic charges and spin populations come from the DFT code's own form of intrinsic atomic orbitals, and bond orders are Wiberg–Mayer indices in similar orbitals.", "spin_orbit_coupling": "Only degenerate radicals' first-order lowering is counted, from their PBE0 orbitals, or for a free atom from the DFT code's built-in PBE atom."}, "check_against_measurements": "This reaction counts as unchecked, as the check had too few cases like it. On 36 measured main-group bond enthalpies (nearly all to H, halogens or alkyls, and none of them to Ga or In), ωB97M-V is off by a mean of 10 kJ/mol (3.1%), and passes the marks that were set beforehand.", "check_of_the_search": "Of 139 random reactions that were searched again, with 2.5 times the effort and other random starts, 0 of 263 species and 2 of 32 saddles came out over 4 kJ/mol lower. The largest fall in a barrier was 41 kJ/mol (13%). The reaction enthalpies moved by a mean of 0.1 kJ/mol (0.04%). That leaves out 1 whose repeat hadn't ended.", "products_less_reactants": {"enthalpy_at_298_K_kJ_per_mol": {"ωB97M-V": 622.9, "PBE0-D3(BJ)": 602.2, "r²SCAN-D4": 594.6, "ωB97M(2)": 620.0, "CCSD(T)": 618.5}, "agreement": "The 5 values agree on its sign. They span 28 kJ/mol, or 5% of ωB97M-V's.", "its_parts_kJ_per_mol": {"ωB97M-V electronic energy": 640.1, "spin–orbit shift": -0.8, "PBE0-D3(BJ) zero-point energy": -23.7, "heating to 298 K": 7.3}, "PBE0-D3(BJ)_entropy_at_298_K_J_per_mol_K": 163, "ωB97M-V_Gibbs_energy_at_1_bar_kJ_per_mol": {"298 K": 574, "500 K": 541, "700 K": 508}, "D3(BJ)_dispersion's_part_of_PBE0's_value_kJ_per_mol": 2.1}, "the_broken_bond_in_PBE0-D3(BJ)": {"ligand": "OH", "distances_Å": {"B–O": 1.361}, "bond_order": 1.11, "relaxed_force_constant_N_per_m": 636, "ligand's_intrinsic_charge_e": -0.24, "ligand's_Bader_charge_e": -0.79, "electronic_energy_to_part_the_unrelaxed_fragments_kJ_per_mol": 621, "their_relaxation_afterwards_kJ_per_mol": {"the rest": -2, "the ligand": 0}}, "ceilings_on_the_rate": {"method": "A rough ceiling, as no path was searched: the equilibrium constant, times the rate at which the two products would rejoin if every collision of hard spheres 5 Å across did so, and at most kT/h. A barrier to rejoining, a change of spin or the need to line up makes the real rate lower, perhaps by powers of ten. It's the forward rate alone, in the high-pressure limit, so a small molecule at a reactor's pressure can be far slower, and a surface far faster. The rates aren't checked against measurements, and an error of 10 kJ/mol changes one 8-fold at 300 °C. The methods share their entropies, whose error can be tenfold too, and isn't in the spread.", "200 °C": {"log10_of_the_rate_per_s": {"ωB97M-V": -50.2, "PBE0-D3(BJ)": -47.9, "r²SCAN-D4": -47.0, "ωB97M(2)": -49.9, "CCSD(T)": -49.7}, "spread_across_methods_in_powers_of_ten": 3.1, "in_ωB97M-V": {"set_by": "the products' parting", "ΔH_kJ_per_mol": 624, "log10_of_the_prefactor_of_exp(−ΔH/RT)_per_s": 18.7}}, "300 °C": {"log10_of_the_rate_per_s": {"ωB97M-V": -38.2, "PBE0-D3(BJ)": -36.3, "r²SCAN-D4": -35.6, "ωB97M(2)": -37.9, "CCSD(T)": -37.8}, "spread_across_methods_in_powers_of_ten": 2.6, "in_ωB97M-V": {"set_by": "the products' parting", "ΔH_kJ_per_mol": 624, "log10_of_the_prefactor_of_exp(−ΔH/RT)_per_s": 18.7}}, "400 °C": {"log10_of_the_rate_per_s": {"ωB97M-V": -29.8, "PBE0-D3(BJ)": -28.2, "r²SCAN-D4": -27.6, "ωB97M(2)": -29.6, "CCSD(T)": -29.4}, "spread_across_methods_in_powers_of_ten": 2.2, "in_ωB97M-V": {"set_by": "the products' parting", "ΔH_kJ_per_mol": 624, "log10_of_the_prefactor_of_exp(−ΔH/RT)_per_s": 18.6}}}, "species": [{"species": "BF(OH)2", "name": "fluorodihydroxyborane", "formula": "H2BFO2", "spin": "singlet", "starts_relaxed": {"by the learned potential": 32, "by DFT, until clearly higher": 4}, "in_PBE0-D3(BJ)": {"bonds_to_the_centre": [{"ligand": "F", "count": 1, "distances_Å": {"B–F": 1.333}, "bond_order": 0.92, "relaxed_force_constant_N_per_m": 638, "ligand's_intrinsic_charge_e": -0.38}, {"ligand": "OH", "count": 2, "distances_Å": {"B–O": 1.352}, "bond_order": 1.12, "relaxed_force_constant_N_per_m": 668, "ligand's_intrinsic_charge_e": -0.22}], "angles_degrees": {"F–B–O": [118, 121], "O–B–O": [122]}, "centre's_charge_e": {"intrinsic": 0.84, "Bader": 2.42}, "dipole_moment_D": 1.85, "highest_filled_level_eV": -9.79, "orbital_gap_eV": 9.36, "zero_point_energy_kJ_per_mol": 97.6, "entropy_at_298_K_J_per_mol_K": 276, "strongest_harmonic_infrared_bands_[cm⁻¹,km/mol]": [[488, 194], [1014, 222], [1448, 462], [1496, 410], [3919, 174]], "atoms_Å": "B 0.000 0.000 0.000; F -0.338 -1.274 -0.200; O 1.210 0.409 -0.442; H 1.375 1.335 -0.260; O -0.854 0.852 0.630; H -1.675 0.435 0.892"}}, {"species": "BF(OH)", "name": "fluoro(hydroxo)boron", "formula": "HBFO", "spin": "doublet", "⟨S²⟩_in_ωB97M-V": 0.751, "starts_relaxed": {"by the learned potential": 24, "by DFT, until clearly higher": 3}, "in_PBE0-D3(BJ)": {"bonds_to_the_centre": [{"ligand": "F", "count": 1, "distances_Å": {"B–F": 1.312}, "bond_order": 1.03, "relaxed_force_constant_N_per_m": 689, "ligand's_intrinsic_charge_e": -0.34}, {"ligand": "OH", "count": 1, "distances_Å": {"B–O": 1.341}, "bond_order": 1.27, "relaxed_force_constant_N_per_m": 671, "ligand's_intrinsic_charge_e": -0.18}], "angles_degrees": {"F–B–O": [121]}, "centre's_charge_e": {"intrinsic": 0.52, "Bader": 1.66}, "centre's_intrinsic_spin_population": 0.9, "dipole_moment_D": 2.06, "highest_filled_level_eV": -6.5, "orbital_gap_eV": 4.69, "zero_point_energy_kJ_per_mol": 51.3, "entropy_at_298_K_J_per_mol_K": 255, "strongest_harmonic_infrared_bands_[cm⁻¹,km/mol]": [[544, 75], [954, 142], [1197, 156], [1461, 326], [3923, 138]], "atoms_Å": "B 0.000 0.000 0.000; F -0.687 1.052 -0.379; O 0.629 -0.013 1.184; H 1.099 -0.829 1.358"}}, {"species": "OH", "name": "hydroxyl radical", "formula": "HO", "smiles": "[OH]", "spin": "doublet", "⟨S²⟩_in_ωB97M-V": 0.753}], "run_times": ["search over shapes, conformers and spins, with the learned potential OrbMol-v2, 3 runs (2 to 6 atoms): 14 to 21 s each on 4 vCPUs (AMD EPYC, Intel Xeon).", "PBE0-D3(BJ) relaxations and vibrations, in the DFT code, 3 runs (2 to 6 atoms): 5 to 84 s each on 4 vCPUs (AMD EPYC).", "single points in four functionals, with PBE0's charges and bond orders, in the DFT code, 3 runs (2 to 6 atoms): 8 to 39 s each on 4 vCPUs (AMD EPYC).", "CCSD(T) in a triple-zeta basis, and MP2 in a quadruple-zeta one, in the DFT code (6 atoms): 17 s on 8 vCPUs (AMD EPYC).", "CCSD(T) in a triple-zeta basis, and MP2 in a quadruple-zeta one, in the DFT code, 2 runs (2 to 4 atoms): 3 to 18 s each on 4 vCPUs (AMD EPYC).", "PBE0-D3(BJ) single points of the two unrelaxed fragments, in the DFT code (4 atoms): 4 s on 4 vCPUs (AMD EPYC)."]}